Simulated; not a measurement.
{"molecule": "SiFI3", "what": "The cross section and rate for the ionisation of fluorotriiodosilane by electrons, with its polarisability, in the gas", "formula": "FI3Si", "about": "Each species is calculated as one molecule in vacuum, in its lowest form found. Molecules are chosen to fill series, and some have never been made.", "series": ["The ions of MFI3, in the gas", "The ions of SiI3X, in the gas", "The ions of SiFX3, in the gas", "The ions of SiF₄₋ₙIₙ, in the gas", "The ions of SiFIₙ, in the gas"], "method": {"structure": "The lowest form found of the neutral, a singlet, from starts that the learned potential OrbMol-v2 proposed. It was relaxed in ωB97X-D3(BJ), in PySCF.", "cross_section": "The binary-encounter-Bethe (BEB) model of Kim and Rudd (Phys. Rev. A 50, 3954), a formula with no fitted constant, on the binding and kinetic energies of Hartree–Fock orbitals from PySCF 2.15.1. Those are in def2-TZVP. The level with the largest share (92%) of the orbital that ωB97X-D3(BJ)'s ion lacks is moved to ωB97M-V's vertical ionisation energy, as is any that lies above that, and the others keep Hartree–Fock's energies, which are often too deep. The rates depend strongly on those levels, so they're rougher than the peak. It's the total over all the ions that a collision gives, but leaves out excitation followed by autoionisation. Orbitals of like energies are listed together. Atoms beyond Ne have that basis uncontracted, and SBKJC core potentials, after Huo and Kim (Chem. Phys. Lett. 319, 576). Ionisation from those cores is left out.", "on_G₀W₀'s_levels": "The same sum, on ωB97X-D3(BJ)'s orbitals in that basis, with their binding energies from PySCF's G₀W₀ (density-fitted, by analytic continuation), and with no level moved. Each estimates a band of the photoelectron spectrum, without spin–orbit coupling, though beyond about 20 eV a real band often breaks up into satellites. Levels that DFT puts deeper than 40 eV only keep DFT's energies, and are marked so. A level's make-up is Löwdin's, in the free atoms' orbitals.", "dipole_and_polarisability": "ωB97M-V without its VV10 term, in PySCF, with all electrons in x2c-TZVPPall and diffuse functions. The polarisability is the electronic part alone, from the dipole in small static fields."}, "checks_against_measurements": ["On 13 measured peak cross sections of main-group molecules (etchants, CO2 and halides of Si, Ga, Ge and Sn), BEB on Hartree–Fock's levels is off by a mean of 1.54 Å² (20.6%), and it misses the limits that were set beforehand (20% in values, 50% in their differences, and 85% of those with the right sign). Its mean signed error is -9.8%, and its largest is 3.71 Å². Its differences between related molecules are 38% off, and 10 of the 11 that are clearly not zero have the right sign. On those 13, BEB on G₀W₀'s levels is off by 22.7%, and misses the limits too. On 7 more (alcohols, oxides of nitrogen and C2H2), which are too few to judge, the two are off by 12.5% and 20.6%, or 16.1% and 19.5% with a rough value for SiMe4.", "The rates, and the cross sections away from the peak, aren't checked.", "On 240 measured photoelectron bands up to 20 eV, of 50 small closed-shell molecules with no metal (matched in order), G₀W₀ is off by a mean of 0.24 eV (1.6%) and at most 1.0 eV, which passes the limit of 3% that was set beforehand. On 58 measured first bands of closed shells, many with heavy atoms, G₀W₀ is off by a mean of 0.15 eV (1.3%) and at most 0.5 eV, which passes the limit of 3% that was set beforehand. Radicals' aren't checked.", "On 16 measured polarisabilities (of hydrides, halides, three metallocenes and OsO4), ωB97M-V is off by a mean of 0.31 Å³ (3.6%), which passes the limit of 6% that was set beforehand, as do its trends. It had no case like this one, so this counts as unchecked."], "vertical_ionisation_energy_eV": {"ωB97M-V": 9.69, "PBE0-D3(BJ)": 9.27, "r²SCAN-D4": 9.09, "B2GP-PLYP-D3(BJ)": 9.44, "CCSD(T)": 9.6}, "Hartree–Fock_orbitals_[binding_eV,kinetic_eV,electrons]": [[10.2, 14.3, 2, "moved to the ionisation energy"], [10.5, 14.2, 4], [11.2, 13.7, 4], [11.5, 13.5, 2], [13.1, 16.7, 4], [16.2, 21.1, 2], [19.0, 78.0, 4], [21.1, 67.2, 2], [24.9, 10.7, 4], [26.3, 10.5, 2], [44.1, 102.3, 2], [716.2, 1013.4, 2]], "BEB_cross_section_Å²": {"10 eV": 0.0642, "12 eV": 1.32, "15 eV": 4.55, "20 eV": 9.06, "30 eV": 14.4, "50 eV": 17.7, "70 eV": 17.7, "100 eV": 16.4, "200 eV": 12.3, "500 eV": 6.88, "1000 eV": 4.1}, "its_peak": {"eV": 60, "Å²": 17.9}, "BEB_rate_coefficient_for_Maxwellian_electrons_m³_per_s": {"kT = 2 eV": {"value": 7e-16, "with_the_methods'_highest_and_lowest_ionisation_energies": [7e-16, 8.1e-16]}, "kT = 3 eV": {"value": 5.5e-15, "with_the_methods'_highest_and_lowest_ionisation_energies": [5.5e-15, 6e-15]}, "kT = 5 eV": {"value": 3.3e-14, "with_the_methods'_highest_and_lowest_ionisation_energies": [3.3e-14, 3.5e-14]}, "kT = 10 eV": {"value": 1.5e-13, "with_the_methods'_highest_and_lowest_ionisation_energies": [1.5e-13, 1.5e-13]}}, "on_G₀W₀'s_levels": {"G₀W₀_levels_[binding_eV,kinetic_eV,electrons,make-up]": [[9.8, 14.5, 2, "100% I 5p"], [10.2, 14.7, 4, "99% I 5p"], [10.7, 14.3, 4, "97% I 5p"], [11.1, 14.5, 2, "89% I 5p"], [12.4, 20.9, 4, "68% I 5p"], [15.2, 31.1, 2, "41% I 5p, 23% F 2p"], [16.4, 73.3, 4, "85% F 2p"], [18.7, 59.0, 2, "63% F 2p"], [21.6, 10.7, 4, "84% I 5s"], [22.7, 10.2, 2, "71% I 5s"], [37.6, 102.3, 2, "86% F 2s"], [674.4, 1012.8, 2, "100% F 1s", "DFT's"]], "BEB_cross_section_Å²": {"10 eV": 0.0297, "12 eV": 1.71, "15 eV": 5.22, "20 eV": 10.0, "30 eV": 15.8, "50 eV": 19.3, "70 eV": 19.3, "100 eV": 17.9, "200 eV": 13.3, "500 eV": 7.43, "1000 eV": 4.42}, "its_peak": {"eV": 58, "Å²": 19.5}, "BEB_rate_coefficient_for_Maxwellian_electrons_m³_per_s": {"kT = 2 eV": 8.4e-16, "kT = 3 eV": 6.4e-15, "kT = 5 eV": 3.7e-14, "kT = 10 eV": 1.7e-13}, "agreement": "Its first level, at 9.85 eV, is 1% below ωB97M-V's vertical ionisation energy without its spin–orbit shift. Its peak is 9% above that on Hartree–Fock's levels, and its rate at kT = 3 eV is 16% above theirs."}, "in_ωB97M-V": {"dipole_moment_D": 0.91, "mean_polarisability_Å³": 19.0}, "atoms_in_ωB97X-D3(BJ)_Å": "Si 0.000 0.000 0.000; F 0.378 -1.542 0.088; I 0.115 0.659 -2.295; I 1.574 1.224 1.319; I -2.217 0.269 0.853", "run_times": ["ωB97X-D3(BJ) relaxations of a neutral species, with its vibrations, and its single points in four functionals and with spin–orbit coupling, and its ions at that structure, its Hartree–Fock orbitals and its dipole in small fields, in PySCF (5 atoms): 593 s on 8 vCPUs (AMD EPYC).", "ωB97X-D3(BJ) single points of a neutral and its cation, with the neutral's Hartree–Fock orbitals and G0W0 levels, in PySCF (5 atoms): 92 s on 8 vCPUs (Intel Xeon)."]}